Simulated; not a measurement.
{"formula": "K3MgIn3Br8", "space_group": "R-3m", "property": "effective masses", "method": {"name": "r²SCAN+rVV10 without spin–orbit coupling or phonons, as the bare bands' conductivity masses, averaged over each edge's carriers at 300 K", "program": "The DFT code and BoltzTraP2 26.3.1", "known_error": "In our tests against HSE06 with spin–orbit coupling, r²SCAN's mean masses were 8% off for the electrons of 12 semiconductors and 13% off for the holes of nine, which were mostly too light."}, "notes": ["A carrier's mass is the harmonic mean over directions.", "The distance to the next band is the least at one k-point, among the states within 0.1 eV of the edge.", "Spin–orbit coupling on its heavy atoms can change the masses markedly.", "Coordinates of k are in the reciprocal axes of the conventional cell.", "The remaining notes are on the crystal's structure and ground state.", "The gap of a halide in r²SCAN+rVV10 is typically 25 to 35% too narrow, by our tests."], "structure": {"cell": {"a": 9.118, "c": 22.707}, "sites": [["K", "9d", 0.5, 0, 0.5], ["Mg", "3b", 0, 0, 0.5], ["In", "9e", 0.5, 0, 0], ["Br", "6c", 0, 0, 0.2478], ["Br", "18h", 0.1406, 0.8594, 0.5692]], "relaxed_in": "r²SCAN+rVV10", "starting_structure": "a calculated one from the Alexandria database"}, "values": {"electron_mass_mₑ": 1.0, "electron_masses_by_direction_mₑ": {"in the ab plane": 1.2, "along c": 0.76}, "electron_density_of_states_mass_mₑ": 2.5, "effective_density_of_conduction_states_at_300_K_per_cm3": 9.8e+19, "conduction_bottom_at": "zone-boundary point k = (0, 0, 1.5)", "distance_to_the_next_conduction_band_eV": 0.0, "hole_mass_mₑ": 1.4, "hole_masses_by_direction_mₑ": {"in the ab plane": 3.0, "along c": 0.66}, "hole_density_of_states_mass_mₑ": 1.8, "effective_density_of_valence_states_at_300_K_per_cm3": 6.1e+19, "valence_top_at": "zone-boundary point k = (0, 0, 1.5)", "distance_to_the_next_valence_band_eV": 0.04}, "ground_state": {"method": "r²SCAN+rVV10", "program": "dft", "energy_above_hull_meV_per_atom": 62, "magnetic_order": "none"}, "run_times": {"this_property": ["r²SCAN+rVV10 single point with band energies, 6 runs (15 atoms, 16 k-points): from 5 s (bands at 17 k-points) to 75 s (bands at 320 k-points) on 16 vCPUs, summing to 3.1 min.", "BoltzTraP2, band interpolation and Boltzmann transport (15 atoms, 6 bands, 372 irreducible k-points): 8 s on 4 vCPUs (AMD EPYC).", "Together these used 51 vCPU-minutes."]}}